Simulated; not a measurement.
{"formula": "ScAlTe3", "space_group": "Ama2", "property": "one free layer's structure and bands, and the energy to peel it off the crystal", "method": {"name": "r²SCAN+rVV10, with HSE06 for the gap that is marked so", "program": "dft", "known_error": "In our tests its exfoliation energies lay within the wide scatter of measurements for three crystals and 35% under the one measurement for a fourth, the gaps of 11 monolayers were on average a fifth narrower than tunnelling spectra give on a substrate (which itself narrows them), and the ionisation energies of three dichalcogenides were within 0.15 eV of the usual values on a substrate, so that with the narrow gaps their affinities came out 0.4 to 0.6 eV too large, while wide-gap BN's ionisation energy was 1.5 eV too small. Those tests were all without HSE06."}, "notes": ["The layer's other figures leave out spin–orbit coupling.", "The shortest contact between the crystal's layers is Te–Te.", "The layer was relaxed with about 14 Å of vacuum between its images, keeping its symmetry, and wasn't tested for distortions or unstable vibrations. Its cell is converged to about 0.3% by its stress, with any steps made between relaxations in fixed cells.", "The space group and the ground state are the bulk crystal's, as are the sizes of the errors in the later notes, though their warnings about the method hold for the layer too.", "The remaining notes are on the crystal's structure and ground state.", "Without spin–orbit coupling, a narrow gap in r²SCAN+rVV10 of a compound of Sb, Te, Hg or Tl can be too wide as well as too narrow.", "With spin–orbit coupling a gap in r²SCAN+rVV10 is usually too narrow, so it needn't be nearer the real one than the gap without."], "caution": "Some of these results are doubtful; see the notes after them.", "values": {"exfoliation_energy_meV_per_Å2": 9.9, "exfoliation_energy_meV_per_atom": 28, "exfoliation_energy_from_a_better_stacking_meV_per_Å2": 15.6, "layer_band_gap_eV": 0.99, "layer_gap_is_direct": true, "layer_valence_top_at": "Γ", "layer_conduction_bottom_at": "Γ", "layer_band_gap_hse06_eV": 1.41, "layer_band_gap_with_spin_orbit_eV": 0.83, "layer_ionisation_energy_eV": 5.42, "layer_electron_affinity_eV": 4.42, "layer_magnetic_order": "none", "layer_thickness_between_outermost_nuclei_Å": 8.32, "layer_strain_when_freed_percent": {"least": -0.3, "greatest": 0.2}, "layer_spacing_in_the_crystal_Å": 11.67, "shortest_contact_between_layers_Å": 4.0}, "structure": {"free_layer": {"layer_group_in_its_standard_setting": "pm2_1n", "cell": {"a": 4.141, "b": 6.907, "gamma": 90.0}, "columns": ["element", "x", "y", "height_Å"], "atoms": [["Sc", 0.5, 0.5427, -1.846], ["Sc", 0.0, 0.0428, 1.846], ["Al", 0.0, 0.9576, -2.885], ["Al", 0.5, 0.4576, 2.885], ["Te", 0.5, 0.8081, -4.158], ["Te", 0.0, 0.3286, -3.174], ["Te", 0.0, 0.7837, -0.532], ["Te", 0.5, 0.2837, 0.532], ["Te", 0.5, 0.8286, 3.174], ["Te", 0.0, 0.3081, 4.158]], "relaxed_in": "r²SCAN+rVV10"}, "bulk_crystal": {"cell": {"a": 4.152, "b": 23.335, "c": 6.892}, "sites": [["Sc", "4b", 0.25, 0.1709, 0], ["Al", "4b", 0.25, 0.3725, 0.0813], ["Te", "4b", 0.25, 0.0732, 0.7312], ["Te", "4b", 0.25, 0.2722, 0.2595], ["Te", "4b", 0.25, 0.3878, 0.7106]], "relaxed_in": "r²SCAN+rVV10", "starting_structure": "a calculated one from the Alexandria database"}}, "ground_state": {"method": "r²SCAN+rVV10", "program": "dft", "energy_above_hull_meV_per_atom": 18, "magnetic_order": "none"}, "notes_on_the_results": {"notes": ["By an estimate from runs of rigid layers, the crystal would gain 5.6 meV/Å² by sliding its layers to another stacking.", "Where the edges lie is less sure than the gap, since other valleys may come close.", "In HSE06, by the DFT code, at the same positions and without spin–orbit coupling, the layer's gap is 1.41 eV, direct or nearly so. The crystal's gap in HSE06 is 1.37 eV.", "In the DFT code's r²SCAN+rVV10, the layer's gap is 0.83 eV with spin–orbit coupling and 0.99 eV without."]}, "run_times": {"this_property": ["r²SCAN+rVV10 single point, 7 runs (10 atoms): from 18 s (18 k-points) to 55 s (160 k-points) on 4 vCPUs (AMD EPYC), summing to 4.4 min.", "r²SCAN+rVV10 single point, 26 runs (10 atoms, 160 k-points): 13 to 33 s each on 16 vCPUs (AMD EPYC), summing to 8.1 min.", "r²SCAN+rVV10 relaxation in a fixed cell, 4 runs (10 atoms, 40 k-points, cell with vacuum, 5 steps): 16 to 18 s each on 16 vCPUs (AMD EPYC), summing to 69 s.", "r²SCAN+rVV10 single point with band energies, 2 runs (10 atoms, bands at 58 k-points, cell with vacuum): 24 s (40 k-points) and 25 s (36 k-points) on 16 vCPUs (AMD EPYC).", "r²SCAN+rVV10 single point with band energies, 2 runs (10 atoms, cell with vacuum): 31 s (40 k-points, bands at 4 k-points) and 35 s (36 k-points, bands at 8 k-points) on 4 vCPUs (AMD EPYC).", "HSE06 single point with band energies (10 atoms, 24 k-points, bands at 2 k-points, cell with vacuum): 38 s on 32 vCPUs (AMD EPYC).", "HSE06 single point with band energies (10 atoms, 56 k-points, bands at 3 k-points): 61 s on 16 vCPUs (AMD EPYC).", "r²SCAN+rVV10+SOC single point with band energies, 2 runs (10 atoms, 18 k-points): 31 s (bands at 11 k-points) and 51 s (with a search for the band edges over many further k-points) on 16 vCPUs (AMD EPYC).", "Together these used 4.0 vCPU-hours."]}}